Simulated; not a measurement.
{"formula": "RbSc(SO4)2", "space_group": "P-3m1", "property": "elastic stiffness", "method": {"name": "r²SCAN, from the stresses under small strains with the atoms relaxed, at 0 K", "program": "dft", "known_error": "In our tests of r²SCAN on semiconductors and insulators without moments, the bulk modulus was typically 6% from the measured one (167 crystals), and the shear modulus 4%, mostly too high (57)."}, "notes": ["The remaining notes are on the crystal's structure and ground state.", "The gap in r²SCAN is typically 20 to 30% too narrow, by our tests."], "caution": "Some of these results are doubtful; see the notes after them.", "values": {"bulk_modulus_GPa": null, "shear_modulus_GPa": null, "young_modulus_GPa": null, "poisson_ratio": null, "elastically_stable": null, "elastic_constants_GPa": null, "density_g_per_cm3": 2.8}, "structure": {"cell": {"a": 5.261, "c": 7.979}, "sites": [["Rb", "1a", 0, 0, 0], ["Sc", "1b", 0, 0, 0.5], ["S", "2d", "1/3", "2/3", 0.2777], ["O", "2d", "1/3", "2/3", 0.0965], ["O", "6i", 0.1809, 0.8191, 0.343]], "relaxed_in": "r²SCAN", "starting_structure": "a calculated one from the Materials Cloud three-dimensional crystals database, as copied in the data set Massive Atomic Diversity"}, "ground_state": {"method": "r²SCAN", "program": "dft", "energy_above_hull_meV_per_atom": 10, "magnetic_order": "none"}, "notes_on_the_results": {"notes": ["A strain of about 1% moves atoms by up to 0.37 Å, too far for the stresses to be taken as linear in it, so there are no reliable elastic constants. The crystal is very soft along that motion, or unstable. Atoms of the site O2, counting that element's sites in the structure's order, move furthest, one of them roughly along [01−1], under the strain ε₃ = −1%, ε₄ = −0.7%, ε₅ = +1.3% (x along a and y in the plane of a and b).", "A linear fit to the stresses all the same gives, in GPa, C₁₁ = 86.5, C₁₂ = 102, C₁₃ = −3.2, C₃₃ = 39.7, C₄₄ = −7.2, C₁₄ = −29.4 (atoms relaxed under strains of about 1%, x along a and y in the plane of a and b). By those the crystal would be mechanically unstable. These numbers may be far off, and don't count as results.", "The remaining notes are on the crystal's structure and ground state.", "The crystal lies 10 meV per atom above another structure of this formula, one from OQMD in space group P-3."]}, "run_times": {"this_property": ["r²SCAN relaxation in a fixed cell for the elastic constants, 4 runs (12 atoms, 144 k-points): from 23 s (10 steps) to 27 s (11 steps) on 16 vCPUs (AMD EPYC), summing to 97 s."]}}